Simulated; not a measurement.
{"material": "amorphous Mg₀.₇P₀.₃O₁.₄₅ on GaN", "family": "amorphous insulators on GaN and silicon carbide", "design": {"channel": "GaN", "host": "Mg", "guest": "P", "share": 0.3, "nitrogen": 0}, "what": "one periodic stack of amorphous Mg₀.₇P₀.₃O₁.₄₅ and GaN(0001), with two interfaces", "formula": "Ga120Mg37H18N120O86P16", "method": "Quenched from the melt with the learned potential PET-MAD, and partly relaxed in r²SCAN with the channel's inner planes held. The barriers use this stack's line-up, HSE06 edges for the channel, and dielectric-dependent PBE0 edges for the vibrating glass. The channel is two mirrored halves, whose backs are capped with hydrogen and face each other across a gap.", "check_against_measurements": {"summary": "Barriers for holes were compared with 18 photoemission values from three groups, mostly of simple oxides on GaN. A change of insulator within one group's values was 0.63 eV off, against 1.03 eV for predicting no change, but among the metal oxides alone it was hardly better than predicting no change. Barriers for electrons failed the same check (1.6 eV off, no better than no change), and oxynitrides, the interface's own dipole and the other properties are unchecked.", "properties": {"barrier for holes": {"bar": "missed, with an error in a change of 0.63 eV, where 0.5 was allowed and predicting no change gives 1.03", "least_change_taken_as_resolved": "0.65 eV"}}, "failed": {"barrier for electrons": "an error in a change of 1.63 eV, against a bar of 0.50 and 1.60 for predicting no change"}}, "known_limit": "Against 12 measured cases on GaN and SiC, ten of this method's conduction edges were within about 0.8 eV, as often high as low. MgO's was about 3 eV too low, and that of an oxide of Al and Ti 1.5 eV too high. So a change in the barrier for electrons between insulators was no better than predicting none.", "caveats": ["By our own rule, a cell is partly crystallised if its cations' strongest Bragg peak is over half a perfect crystal's. Glassy ones have 0.15 to 0.4 of it, and some lie between.", "The hybrid's gaps of these glasses can miss those of real films by about 2 eV either way. Silica's is 9.9 eV against a measured 8.9 (Afanas'ev and Stesmans, 2000), and MgO's barriers on GaN are 2.3 eV for holes and 0.1 for electrons, against a measured 1.2 and 2.8 (Supardan and colleagues, 2019)."], "why_null": "On GaN, this method put the conduction edge about 3 eV too low for MgO, and 1.5 eV too high for an oxide of Al and Ti, so it gives no barrier for electrons for insulators like those.", "against_photoemission": "This very pair wasn't compared. In the check's MgO on GaN, the insulator's conduction edge over the channel's valence edge is 2.91 eV below one group's measured value, and the barrier for holes is 1.12 eV above one group's measured value. This design may miss by another amount.", "quench_ps": 14.1, "partly_crystallised": false, "strongest_bragg_peak_of_the_cations": 0.302, "barriers_ev": {"electrons": null, "holes": 1.407}, "r2scan_gap_at_one_k_point_ev": 1.884, "largest_force_left_ev_angstrom": 0.062, "structure_from_learned_potential": {"lattice_angstrom": [[9.567, 5.524, 0.0], [-9.567, 5.524, 0.0], [0.0, 0.0, 47.965]], "sites_fractional": [["Ga", 0.998, 0.4999, 0.5824], ["Ga", 0.1658, 0.833, 0.5877], ["Ga", 0.9963, 0.0005, 0.5854], ["Ga", 0.1673, 0.333, 0.5836], ["Ga", 0.336, 0.6647, 0.5861], ["Ga", 0.3281, 0.1598, 0.5852], ["Ga", 0.4956, 0.495, 0.5845], ["Ga", 0.6632, 0.8333, 0.5849], ["Ga", 0.4956, 0.9959, 0.5865], ["Ga", 0.6637, 0.3303, 0.5832], ["Ga", 0.8335, 0.6649, 0.582], ["Ga", 0.8281, 0.1625, 0.5853], ["N", 0.1666, 0.6663, 0.573], ["N", 0.3297, 0.9957, 0.5717], ["N", 0.1639, 0.1639, 0.5714], ["N", 0.3333, 0.4981, 0.5705], ["N", 0.4988, 0.8326, 0.5712], ["N", 0.4968, 0.3286, 0.5716], ["N", 0.6654, 0.6645, 0.5723], ["N", 0.8302, 0.9979, 0.5712], ["N", 0.6626, 0.1643, 0.572], ["N", 0.8305, 0.4975, 0.5705], ["N", 0.9986, 0.8326, 0.5722], ["N", 0.9971, 0.3324, 0.5717], ["Ga", 0.168, 0.668, 0.5314], ["Ga", 0.3332, 0.9993, 0.5313], ["Ga", 0.1666, 0.1661, 0.5308], ["Ga", 0.3334, 0.5003, 0.5305], ["Ga", 0.4998, 0.8336, 0.531], ["Ga", 0.4989, 0.3323, 0.5307], ["Ga", 0.6659, 0.6668, 0.5308], ["Ga", 0.8331, 0.9996, 0.5308], ["Ga", 0.6657, 0.1653, 0.531], ["Ga", 0.8328, 0.4994, 0.5297], ["Ga", 0.0013, 0.8344, 0.531], ["Ga", 0.9995, 0.3325, 0.5307], ["N", 0.0, 0.5, 0.5175], ["N", 0.1667, 0.8333, 0.5175], ["N", 0.0, 0.0, 0.5175], ["N", 0.1667, 0.3333, 0.5175], ["N", 0.3333, 0.6667, 0.5175], ["N", 0.3333, 0.1667, 0.5175], ["N", 0.5, 0.5, 0.5175], ["N", 0.6667, 0.8333, 0.5175], ["N", 0.5, 0.0, 0.5175], ["N", 0.6667, 0.3333, 0.5175], ["N", 0.8333, 0.6667, 0.5175], ["N", 0.8333, 0.1667, 0.5175], ["Ga", 0.0, 0.5, 0.4767], ["Ga", 0.1667, 0.8333, 0.4767], ["Ga", 0.0, 0.0, 0.4767], ["Ga", 0.1667, 0.3333, 0.4767], ["Ga", 0.3333, 0.6667, 0.4767], ["Ga", 0.3333, 0.1667, 0.4767], ["Ga", 0.5, 0.5, 0.4767], ["Ga", 0.6667, 0.8333, 0.4767], ["Ga", 0.5, 0.0, 0.4767], ["Ga", 0.6667, 0.3333, 0.4767], ["Ga", 0.8333, 0.6667, 0.4767], ["Ga", 0.8333, 0.1667, 0.4767], ["N", 0.1667, 0.6667, 0.4633], ["N", 0.3333, 1.0, 0.4633], ["N", 0.1667, 0.1667, 0.4633], ["N", 0.3333, 0.5, 0.4633], ["N", 0.5, 0.8333, 0.4633], ["N", 0.5, 0.3333, 0.4633], ["N", 0.6667, 0.6667, 0.4633], ["N", 0.8333, 1.0, 0.4633], ["N", 0.6667, 0.1667, 0.4633], ["N", 0.8333, 0.5, 0.4633], ["N", 0.0, 0.8333, 0.4633], ["N", 1.0, 0.3333, 0.4633], ["Ga", 0.1667, 0.6667, 0.4225], ["Ga", 0.3333, 1.0, 0.4225], ["Ga", 0.1667, 0.1667, 0.4225], ["Ga", 0.3333, 0.5, 0.4225], ["Ga", 0.5, 0.8333, 0.4225], ["Ga", 0.5, 0.3333, 0.4225], ["Ga", 0.6667, 0.6667, 0.4225], ["Ga", 0.8333, 1.0, 0.4225], ["Ga", 0.6667, 0.1667, 0.4225], ["Ga", 0.8333, 0.5, 0.4225], ["Ga", 0.0, 0.8333, 0.4225], ["Ga", 1.0, 0.3333, 0.4225], ["N", 0.0, 0.5, 0.4092], ["N", 0.1667, 0.8333, 0.4092], ["N", 0.0, 0.0, 0.4092], ["N", 0.1667, 0.3333, 0.4092], ["N", 0.3333, 0.6667, 0.4092], ["N", 0.3333, 0.1667, 0.4092], ["N", 0.5, 0.5, 0.4092], ["N", 0.6667, 0.8333, 0.4092], ["N", 0.5, 0.0, 0.4092], ["N", 0.6667, 0.3333, 0.4092], ["N", 0.8333, 0.6667, 0.4092], ["N", 0.8333, 0.1667, 0.4092], ["Ga", 0.0, 0.5, 0.3684], ["Ga", 0.1667, 0.8333, 0.3684], ["Ga", 0.0, 0.0, 0.3684], ["Ga", 0.1667, 0.3333, 0.3684], ["Ga", 0.3333, 0.6667, 0.3684], ["Ga", 0.3333, 0.1667, 0.3684], ["Ga", 0.5, 0.5, 0.3684], ["Ga", 0.6667, 0.8333, 0.3684], ["Ga", 0.5, 0.0, 0.3684], ["Ga", 0.6667, 0.3333, 0.3684], ["Ga", 0.8333, 0.6667, 0.3684], ["Ga", 0.8333, 0.1667, 0.3684], ["N", 0.1667, 0.6667, 0.355], ["N", 0.3333, 1.0, 0.355], ["N", 0.1667, 0.1667, 0.355], ["N", 0.3333, 0.5, 0.355], ["N", 0.5, 0.8333, 0.355], ["N", 0.5, 0.3333, 0.355], ["N", 0.6667, 0.6667, 0.355], ["N", 0.8333, 1.0, 0.355], ["N", 0.6667, 0.1667, 0.355], ["N", 0.8333, 0.5, 0.355], ["N", 0.0, 0.8333, 0.355], ["N", 1.0, 0.3333, 0.355], ["H", 0.3333, 1.0, 0.3338], ["H", 0.1667, 0.1667, 0.3338], ["H", 0.3333, 0.5, 0.3338], ["H", 0.5, 0.8333, 0.3338], ["H", 0.6667, 0.6667, 0.3338], ["H", 0.6667, 0.1667, 0.3338], ["H", 0.8333, 0.5, 0.3338], ["H", 0.0, 0.8333, 0.3338], ["H", 1.0, 0.3333, 0.3338], ["Ga", 0.9994, 0.4973, 0.9976], ["Ga", 0.1633, 0.8284, 0.0001], ["Ga", 0.9934, 0.9949, 0.0035], ["Ga", 0.1617, 0.3306, 0.9989], ["Ga", 0.3301, 0.6658, 0.9991], ["Ga", 0.3304, 0.1616, 0.0035], ["Ga", 0.4953, 0.4945, 0.0024], ["Ga", 0.6652, 0.8319, 0.0004], ["Ga", 0.4987, 0.9975, 0.9991], ["Ga", 0.6598, 0.3295, 0.0003], ["Ga", 0.8321, 0.6667, 0.0014], ["Ga", 0.8264, 0.1651, 0.9968], ["N", 0.1628, 0.6612, 0.0137], ["N", 0.331, 0.9958, 0.0137], ["N", 0.1621, 0.1639, 0.0131], ["N", 0.3289, 0.4962, 0.0128], ["N", 0.4995, 0.8304, 0.0133], ["N", 0.4965, 0.3302, 0.0151], ["N", 0.6629, 0.6628, 0.0132], ["N", 0.8287, 0.001, 0.0134], ["N", 0.6636, 0.1663, 0.0128], ["N", 0.8293, 0.4973, 0.0117], ["N", 0.9976, 0.8307, 0.0147], ["N", 0.9953, 0.329, 0.0121], ["Ga", 0.1661, 0.6654, 0.0538], ["Ga", 0.3333, 0.9985, 0.0543], ["Ga", 0.1661, 0.1673, 0.0545], ["Ga", 0.332, 0.4999, 0.0539], ["Ga", 0.4996, 0.8328, 0.0539], ["Ga", 0.5005, 0.3332, 0.0553], ["Ga", 0.6665, 0.6667, 0.0544], ["Ga", 0.832, 0.0011, 0.0542], ["Ga", 0.6666, 0.1663, 0.0536], ["Ga", 0.8336, 0.4994, 0.0536], ["Ga", 0.0006, 0.8328, 0.0549], ["Ga", 0.9989, 0.3328, 0.0531], ["N", 0.0, 0.5, 0.0675], ["N", 0.1667, 0.8333, 0.0675], ["N", 0.0, 0.0, 0.0675], ["N", 0.1667, 0.3333, 0.0675], ["N", 0.3333, 0.6667, 0.0675], ["N", 0.3333, 0.1667, 0.0675], ["N", 0.5, 0.5, 0.0675], ["N", 0.6667, 0.8333, 0.0675], ["N", 0.5, 0.0, 0.0675], ["N", 0.6667, 0.3333, 0.0675], ["N", 0.8333, 0.6667, 0.0675], ["N", 0.8333, 0.1667, 0.0675], ["Ga", 0.0, 0.5, 0.1083], ["Ga", 0.1667, 0.8333, 0.1083], ["Ga", 0.0, 0.0, 0.1083], ["Ga", 0.1667, 0.3333, 0.1083], ["Ga", 0.3333, 0.6667, 0.1083], ["Ga", 0.3333, 0.1667, 0.1083], ["Ga", 0.5, 0.5, 0.1083], ["Ga", 0.6667, 0.8333, 0.1083], ["Ga", 0.5, 0.0, 0.1083], ["Ga", 0.6667, 0.3333, 0.1083], ["Ga", 0.8333, 0.6667, 0.1083], ["Ga", 0.8333, 0.1667, 0.1083], ["N", 0.1667, 0.6667, 0.1216], ["N", 0.3333, 1.0, 0.1216], ["N", 0.1667, 0.1667, 0.1216], ["N", 0.3333, 0.5, 0.1216], ["N", 0.5, 0.8333, 0.1216], ["N", 0.5, 0.3333, 0.1216], ["N", 0.6667, 0.6667, 0.1216], ["N", 0.8333, 1.0, 0.1216], ["N", 0.6667, 0.1667, 0.1216], ["N", 0.8333, 0.5, 0.1216], ["N", 0.0, 0.8333, 0.1216], ["N", 1.0, 0.3333, 0.1216], ["Ga", 0.1667, 0.6667, 0.1624], ["Ga", 0.3333, 1.0, 0.1624], ["Ga", 0.1667, 0.1667, 0.1624], ["Ga", 0.3333, 0.5, 0.1624], ["Ga", 0.5, 0.8333, 0.1624], ["Ga", 0.5, 0.3333, 0.1624], ["Ga", 0.6667, 0.6667, 0.1624], ["Ga", 0.8333, 1.0, 0.1624], ["Ga", 0.6667, 0.1667, 0.1624], ["Ga", 0.8333, 0.5, 0.1624], ["Ga", 0.0, 0.8333, 0.1624], ["Ga", 1.0, 0.3333, 0.1624], ["N", 0.0, 0.5, 0.1758], ["N", 0.1667, 0.8333, 0.1758], ["N", 0.0, 0.0, 0.1758], ["N", 0.1667, 0.3333, 0.1758], ["N", 0.3333, 0.6667, 0.1758], ["N", 0.3333, 0.1667, 0.1758], ["N", 0.5, 0.5, 0.1758], ["N", 0.6667, 0.8333, 0.1758], ["N", 0.5, 0.0, 0.1758], ["N", 0.6667, 0.3333, 0.1758], ["N", 0.8333, 0.6667, 0.1758], ["N", 0.8333, 0.1667, 0.1758], ["Ga", 0.0, 0.5, 0.2166], ["Ga", 0.1667, 0.8333, 0.2166], ["Ga", 0.0, 0.0, 0.2166], ["Ga", 0.1667, 0.3333, 0.2166], ["Ga", 0.3333, 0.6667, 0.2166], ["Ga", 0.3333, 0.1667, 0.2166], ["Ga", 0.5, 0.5, 0.2166], ["Ga", 0.6667, 0.8333, 0.2166], ["Ga", 0.5, 0.0, 0.2166], ["Ga", 0.6667, 0.3333, 0.2166], ["Ga", 0.8333, 0.6667, 0.2166], ["Ga", 0.8333, 0.1667, 0.2166], ["N", 0.1667, 0.6667, 0.2299], ["N", 0.3333, 1.0, 0.2299], ["N", 0.1667, 0.1667, 0.2299], ["N", 0.3333, 0.5, 0.2299], ["N", 0.5, 0.8333, 0.2299], ["N", 0.5, 0.3333, 0.2299], ["N", 0.6667, 0.6667, 0.2299], ["N", 0.8333, 1.0, 0.2299], ["N", 0.6667, 0.1667, 0.2299], ["N", 0.8333, 0.5, 0.2299], ["N", 0.0, 0.8333, 0.2299], ["N", 1.0, 0.3333, 0.2299], ["H", 0.3333, 1.0, 0.2512], ["H", 0.1667, 0.1667, 0.2512], ["H", 0.3333, 0.5, 0.2512], ["H", 0.5, 0.8333, 0.2512], ["H", 0.6667, 0.6667, 0.2512], ["H", 0.6667, 0.1667, 0.2512], ["H", 0.8333, 0.5, 0.2512], ["H", 0.0, 0.8333, 0.2512], ["H", 1.0, 0.3333, 0.2512], ["O", 0.3361, 0.6651, 0.9613], ["P", 0.237, 0.1596, 0.8076], ["Mg", 0.2299, 0.3015, 0.7506], ["Mg", 0.4879, 0.827, 0.6423], ["O", 0.1549, 0.5011, 0.8141], ["Mg", 0.4808, 0.6657, 0.753], ["Mg", 0.5151, 0.352, 0.8081], ["O", 0.4536, 0.1437, 0.6725], ["O", 0.6112, 0.351, 0.7755], ["P", 0.0195, 0.2424, 0.6982], ["Mg", 0.4796, 0.3153, 0.6427], ["Mg", 0.6801, 0.6322, 0.858], ["O", 0.1123, 0.1, 0.9065], ["Mg", 0.9948, 0.3265, 0.6366], ["O", 0.1003, 0.3826, 0.7668], ["P", 0.7024, 0.7846, 0.6876], ["Mg", 0.2666, 0.9607, 0.8409], ["O", 0.1678, 0.3395, 0.6218], ["O", 0.998, 0.2501, 0.9055], ["O", 0.0183, 0.9102, 0.7369], ["O", 0.5717, 0.698, 0.8783], ["O", 0.5051, 0.4886, 0.623], ["O", 0.3159, 0.9078, 0.9114], ["O", 0.1535, 0.8412, 0.6253], ["O", 0.0959, 0.6557, 0.7704], ["O", 0.45, 0.3077, 0.9204], ["Mg", 0.9865, 0.3251, 0.9425], ["P", 0.8237, 0.4912, 0.6359], ["O", 0.8335, 0.9912, 0.7783], ["O", 0.6241, 0.6996, 0.7808], ["Mg", 0.9608, 0.9002, 0.885], ["Mg", 0.146, 0.1422, 0.9458], ["O", 0.7839, 0.1542, 0.7469], ["O", 0.3259, 0.1866, 0.7312], ["O", 0.9903, 0.0053, 0.624], ["O", 0.6681, 0.8294, 0.6238], ["O", 0.4708, 0.4492, 0.8682], ["Mg", 0.2439, 0.6783, 0.8425], ["Mg", 0.4265, 0.8813, 0.7398], ["O", 0.7152, 0.832, 0.9625], ["O", 0.0508, 0.6184, 0.8548], ["O", 0.3476, 0.8061, 0.6727], ["O", 0.3254, 0.1563, 0.6236], ["O", 0.028, 0.226, 0.6663], ["O", 0.3489, 0.7252, 0.7712], ["O", 0.941, 0.0571, 0.8687], ["Mg", 0.0049, 0.66, 0.9437], ["O", 0.6018, 0.3158, 0.9616], ["O", 0.8433, 0.8289, 0.671], ["O", 0.9484, 0.4789, 0.6234], ["O", 0.2892, 0.5539, 0.678], ["O", 0.6686, 0.9013, 0.6789], ["Mg", 0.8924, 0.5596, 0.7756], ["O", 0.775, 0.8073, 0.8249], ["O", 0.4191, 0.4697, 0.7398], ["O", 0.844, 0.7028, 0.7851], ["O", 0.3344, 0.1893, 0.964], ["Mg", 0.8435, 0.8387, 0.755], ["Mg", 0.8167, 0.3921, 0.7035], ["O", 0.1589, 0.3225, 0.9594], ["O", 0.3753, 0.8826, 0.862], ["O", 0.834, 0.1633, 0.623], ["O", 0.9764, 0.3505, 0.7044], ["O", 0.1135, 0.0601, 0.8257], ["O", 0.1388, 0.0204, 0.6726], ["O", 0.8574, 0.8464, 0.9198], ["Mg", 0.6427, 0.0875, 0.9357], ["O", 0.3589, 0.5194, 0.9064], ["O", 0.9085, 0.3947, 0.7942], ["O", 0.6827, 0.3688, 0.6243], ["O", 0.1815, 0.2729, 0.87], ["P", 0.0517, 0.1746, 0.8874], ["Mg", 0.0594, 0.5047, 0.7387], ["Mg", 0.9176, 0.0337, 0.8204], ["P", 0.4128, 0.9848, 0.8872], ["O", 0.1624, 0.2896, 0.7116], ["O", 0.9877, 0.489, 0.9596], ["Mg", 0.6622, 0.6587, 0.6369], ["P", 0.7195, 0.6913, 0.8026], ["P", 0.0105, 0.6989, 0.8744], ["O", 0.8276, 0.4921, 0.6671], ["O", 0.98, 0.9755, 0.9634], ["O", 0.3561, 0.1272, 0.8127], ["O", 0.4974, 0.9851, 0.9619], ["Mg", 0.335, 0.4872, 0.6416], ["O", 0.2454, 0.8034, 0.8111], ["O", 0.3131, 0.3202, 0.8141], ["O", 0.6143, 0.9094, 0.75], ["O", 0.7037, 0.1884, 0.6848], ["O", 0.35, 0.3364, 0.6683], ["O", 0.1011, 0.8597, 0.868], ["O", 0.362, 0.6547, 0.6227], ["Mg", 0.332, 0.5057, 0.9449], ["O", 0.3788, 0.0973, 0.8743], ["O", 0.6686, 0.0826, 0.7918], ["Mg", 0.7404, 0.2813, 0.7692], ["P", 0.2415, 0.7685, 0.78], ["O", 0.2876, 0.9036, 0.7623], ["Mg", 0.2026, 0.0139, 0.7506], ["O", 0.3297, 0.567, 0.8566], ["Mg", 0.2972, 0.1706, 0.6922], ["O", 0.8551, 0.7085, 0.9618], ["O", 0.4192, 0.7253, 0.7157], ["Mg", 0.5085, 0.3443, 0.7423], ["O", 0.4807, 0.9796, 0.624], ["Mg", 0.1641, 0.1739, 0.643], ["Mg", 0.3538, 0.256, 0.8842], ["O", 0.0129, 0.2483, 0.8131], ["Mg", 0.0188, 0.8691, 0.6453], ["O", 0.8611, 0.681, 0.8713], ["Mg", 0.8216, 0.0015, 0.6415], ["O", 0.5647, 0.0568, 0.8979], ["P", 0.3011, 0.6844, 0.6933], ["O", 0.8618, 0.4545, 0.7415], ["O", 0.8314, 0.6323, 0.6251], ["O", 0.7295, 0.7849, 0.7185], ["Mg", 0.328, 0.8312, 0.9459], ["O", 0.5919, 0.6421, 0.676], ["O", 0.602, 0.3082, 0.7097], ["P", 0.0403, 0.381, 0.7967], ["O", 0.509, 0.0433, 0.7153], ["P", 0.471, 0.3174, 0.951], ["P", 0.563, 0.1675, 0.6954], ["P", 0.7246, 0.0325, 0.7687], ["Mg", 0.9903, 0.9575, 0.7012], ["Mg", 0.3279, 0.9837, 0.6436], ["O", 0.8154, 0.1721, 0.9588], ["O", 0.1866, 0.1442, 0.7774], ["P", 0.8478, 0.8397, 0.9506], ["Mg", 0.2095, 0.3869, 0.8371], ["O", 0.0216, 0.6661, 0.9049], ["O", 0.4745, 0.4539, 0.9626], ["O", 0.6452, 0.552, 0.8194], ["O", 0.9159, 0.0913, 0.7076], ["P", 0.4327, 0.5626, 0.8783], ["Mg", 0.7105, 0.041, 0.7113], ["O", 0.1587, 0.8132, 0.9629], ["O", 0.1686, 0.6468, 0.7094], ["Mg", 0.3708, 0.462, 0.7]]}, "structure_after_r2scan": {"lattice_angstrom": [[9.567, 5.524, 0.0], [-9.567, 5.524, 0.0], [0.0, 0.0, 47.965]], "sites_fractional": [["Ga", 0.0011, 0.5023, 0.5823], ["Ga", 0.1699, 0.8368, 0.5881], ["Ga", 0.0005, 0.0038, 0.5858], ["Ga", 0.1715, 0.3365, 0.5836], ["Ga", 0.3396, 0.6676, 0.5861], ["Ga", 0.3322, 0.1633, 0.5856], ["Ga", 0.5001, 0.4988, 0.5848], ["Ga", 0.6669, 0.8362, 0.585], ["Ga", 0.4989, 0.999, 0.5864], ["Ga", 0.6673, 0.3334, 0.5835], ["Ga", 0.8369, 0.6674, 0.5821], ["Ga", 0.8322, 0.1653, 0.5856], ["N", 0.1695, 0.6692, 0.5731], ["N", 0.3331, 0.999, 0.5717], ["N", 0.1677, 0.1669, 0.5715], ["N", 0.3375, 0.5014, 0.5706], ["N", 0.5024, 0.8355, 0.5712], ["N", 0.5009, 0.3321, 0.5718], ["N", 0.6691, 0.6676, 0.5722], ["N", 0.834, 0.0007, 0.5713], ["N", 0.6667, 0.1676, 0.5721], ["N", 0.8336, 0.5001, 0.5704], ["N", 0.002, 0.8355, 0.5724], ["N", 0.0007, 0.3351, 0.5716], ["Ga", 0.1685, 0.6686, 0.5316], ["Ga", 0.3334, 0.9997, 0.5315], ["Ga", 0.167, 0.1664, 0.5311], ["Ga", 0.334, 0.5007, 0.5306], ["Ga", 0.5002, 0.8339, 0.5311], ["Ga", 0.4992, 0.3327, 0.531], ["Ga", 0.6663, 0.6672, 0.5309], ["Ga", 0.8335, 1.0, 0.5311], ["Ga", 0.6661, 0.1657, 0.5312], ["Ga", 0.833, 0.4996, 0.5298], ["Ga", 0.0018, 0.8349, 0.5313], ["Ga", 0.9999, 0.3328, 0.5308], ["N", 0.0, 0.5, 0.5175], ["N", 0.1667, 0.8333, 0.5175], ["N", 0.0, 0.0, 0.5175], ["N", 0.1667, 0.3333, 0.5175], ["N", 0.3333, 0.6667, 0.5175], ["N", 0.3333, 0.1667, 0.5175], ["N", 0.5, 0.5, 0.5175], ["N", 0.6667, 0.8333, 0.5175], ["N", 0.5, 0.0, 0.5175], ["N", 0.6667, 0.3333, 0.5175], ["N", 0.8333, 0.6667, 0.5175], ["N", 0.8333, 0.1667, 0.5175], ["Ga", 0.0, 0.5, 0.4767], ["Ga", 0.1667, 0.8333, 0.4767], ["Ga", 0.0, 0.0, 0.4767], ["Ga", 0.1667, 0.3333, 0.4767], ["Ga", 0.3333, 0.6667, 0.4767], ["Ga", 0.3333, 0.1667, 0.4767], ["Ga", 0.5, 0.5, 0.4767], ["Ga", 0.6667, 0.8333, 0.4767], ["Ga", 0.5, 0.0, 0.4767], ["Ga", 0.6667, 0.3333, 0.4767], ["Ga", 0.8333, 0.6667, 0.4767], ["Ga", 0.8333, 0.1667, 0.4767], ["N", 0.1667, 0.6667, 0.4633], ["N", 0.3333, 1.0, 0.4633], ["N", 0.1667, 0.1667, 0.4633], ["N", 0.3333, 0.5, 0.4633], ["N", 0.5, 0.8333, 0.4633], ["N", 0.5, 0.3333, 0.4633], ["N", 0.6667, 0.6667, 0.4633], ["N", 0.8333, 1.0, 0.4633], ["N", 0.6667, 0.1667, 0.4633], ["N", 0.8333, 0.5, 0.4633], ["N", 0.0, 0.8333, 0.4633], ["N", 1.0, 0.3333, 0.4633], ["Ga", 0.1667, 0.6667, 0.4225], ["Ga", 0.3333, 1.0, 0.4225], ["Ga", 0.1667, 0.1667, 0.4225], ["Ga", 0.3333, 0.5, 0.4225], ["Ga", 0.5, 0.8333, 0.4225], ["Ga", 0.5, 0.3333, 0.4225], ["Ga", 0.6667, 0.6667, 0.4225], ["Ga", 0.8333, 1.0, 0.4225], ["Ga", 0.6667, 0.1667, 0.4225], ["Ga", 0.8333, 0.5, 0.4225], ["Ga", 0.0, 0.8333, 0.4225], ["Ga", 1.0, 0.3333, 0.4225], ["N", 0.0, 0.5, 0.4092], ["N", 0.1667, 0.8333, 0.4092], ["N", 0.0, 0.0, 0.4092], ["N", 0.1667, 0.3333, 0.4092], ["N", 0.3333, 0.6667, 0.4092], ["N", 0.3333, 0.1667, 0.4092], ["N", 0.5, 0.5, 0.4092], ["N", 0.6667, 0.8333, 0.4092], ["N", 0.5, 0.0, 0.4092], ["N", 0.6667, 0.3333, 0.4092], ["N", 0.8333, 0.6667, 0.4092], ["N", 0.8333, 0.1667, 0.4092], ["Ga", 0.0, 0.5, 0.3684], ["Ga", 0.1667, 0.8333, 0.3684], ["Ga", 0.0, 0.0, 0.3684], ["Ga", 0.1667, 0.3333, 0.3684], ["Ga", 0.3333, 0.6667, 0.3684], ["Ga", 0.3333, 0.1667, 0.3684], ["Ga", 0.5, 0.5, 0.3684], ["Ga", 0.6667, 0.8333, 0.3684], ["Ga", 0.5, 0.0, 0.3684], ["Ga", 0.6667, 0.3333, 0.3684], ["Ga", 0.8333, 0.6667, 0.3684], ["Ga", 0.8333, 0.1667, 0.3684], ["N", 0.1667, 0.6667, 0.355], ["N", 0.3333, 1.0, 0.355], ["N", 0.1667, 0.1667, 0.355], ["N", 0.3333, 0.5, 0.355], ["N", 0.5, 0.8333, 0.355], ["N", 0.5, 0.3333, 0.355], ["N", 0.6667, 0.6667, 0.355], ["N", 0.8333, 1.0, 0.355], ["N", 0.6667, 0.1667, 0.355], ["N", 0.8333, 0.5, 0.355], ["N", 0.0, 0.8333, 0.355], ["N", 1.0, 0.3333, 0.355], ["H", 0.3333, 1.0, 0.3338], ["H", 0.1667, 0.1667, 0.3338], ["H", 0.3333, 0.5, 0.3338], ["H", 0.5, 0.8333, 0.3338], ["H", 0.6667, 0.6667, 0.3338], ["H", 0.6667, 0.1667, 0.3338], ["H", 0.8333, 0.5, 0.3338], ["H", 0.0, 0.8333, 0.3338], ["H", 1.0, 0.3333, 0.3338], ["Ga", 0.0005, 0.4991, 0.9975], ["Ga", 0.1647, 0.8297, 0.9998], ["Ga", 0.9947, 0.9962, 0.0033], ["Ga", 0.1632, 0.3326, 0.9987], ["Ga", 0.3311, 0.6679, 0.9989], ["Ga", 0.3319, 0.1631, 0.0033], ["Ga", 0.4966, 0.4961, 0.0025], ["Ga", 0.6668, 0.8336, 0.0], ["Ga", 0.5004, 0.9987, 0.999], ["Ga", 0.6611, 0.3311, 0.0002], ["Ga", 0.8335, 0.6685, 0.0011], ["Ga", 0.8282, 0.1669, 0.9967], ["N", 0.1638, 0.6627, 0.0138], ["N", 0.3325, 0.9973, 0.0136], ["N", 0.1636, 0.1653, 0.013], ["N", 0.3301, 0.4978, 0.0129], ["N", 0.5012, 0.8317, 0.0132], ["N", 0.4976, 0.3314, 0.0151], ["N", 0.6644, 0.6645, 0.0131], ["N", 0.8302, 0.0024, 0.0134], ["N", 0.6652, 0.1681, 0.0128], ["N", 0.8303, 0.4991, 0.0117], ["N", 0.9988, 0.832, 0.0146], ["N", 0.9968, 0.3308, 0.0121], ["Ga", 0.1661, 0.6656, 0.0537], ["Ga", 0.3334, 0.9986, 0.0541], ["Ga", 0.1662, 0.1675, 0.0543], ["Ga", 0.3319, 0.5001, 0.0538], ["Ga", 0.4999, 0.8329, 0.0537], ["Ga", 0.5005, 0.3333, 0.0552], ["Ga", 0.6667, 0.667, 0.0543], ["Ga", 0.832, 0.0012, 0.054], ["Ga", 0.6668, 0.1665, 0.0535], ["Ga", 0.8337, 0.4997, 0.0534], ["Ga", 0.0007, 0.8329, 0.0548], ["Ga", 0.9991, 0.333, 0.053], ["N", 0.0, 0.5, 0.0675], ["N", 0.1667, 0.8333, 0.0675], ["N", 0.0, 0.0, 0.0675], ["N", 0.1667, 0.3333, 0.0675], ["N", 0.3333, 0.6667, 0.0675], ["N", 0.3333, 0.1667, 0.0675], ["N", 0.5, 0.5, 0.0675], ["N", 0.6667, 0.8333, 0.0675], ["N", 0.5, 0.0, 0.0675], ["N", 0.6667, 0.3333, 0.0675], ["N", 0.8333, 0.6667, 0.0675], ["N", 0.8333, 0.1667, 0.0675], ["Ga", 0.0, 0.5, 0.1083], ["Ga", 0.1667, 0.8333, 0.1083], ["Ga", 0.0, 0.0, 0.1083], ["Ga", 0.1667, 0.3333, 0.1083], ["Ga", 0.3333, 0.6667, 0.1083], ["Ga", 0.3333, 0.1667, 0.1083], ["Ga", 0.5, 0.5, 0.1083], ["Ga", 0.6667, 0.8333, 0.1083], ["Ga", 0.5, 0.0, 0.1083], ["Ga", 0.6667, 0.3333, 0.1083], ["Ga", 0.8333, 0.6667, 0.1083], ["Ga", 0.8333, 0.1667, 0.1083], ["N", 0.1667, 0.6667, 0.1216], ["N", 0.3333, 1.0, 0.1216], ["N", 0.1667, 0.1667, 0.1216], ["N", 0.3333, 0.5, 0.1216], ["N", 0.5, 0.8333, 0.1216], ["N", 0.5, 0.3333, 0.1216], ["N", 0.6667, 0.6667, 0.1216], ["N", 0.8333, 1.0, 0.1216], ["N", 0.6667, 0.1667, 0.1216], ["N", 0.8333, 0.5, 0.1216], ["N", 0.0, 0.8333, 0.1216], ["N", 1.0, 0.3333, 0.1216], ["Ga", 0.1667, 0.6667, 0.1624], ["Ga", 0.3333, 1.0, 0.1624], ["Ga", 0.1667, 0.1667, 0.1624], ["Ga", 0.3333, 0.5, 0.1624], ["Ga", 0.5, 0.8333, 0.1624], ["Ga", 0.5, 0.3333, 0.1624], ["Ga", 0.6667, 0.6667, 0.1624], ["Ga", 0.8333, 1.0, 0.1624], ["Ga", 0.6667, 0.1667, 0.1624], ["Ga", 0.8333, 0.5, 0.1624], ["Ga", 0.0, 0.8333, 0.1624], ["Ga", 1.0, 0.3333, 0.1624], ["N", 0.0, 0.5, 0.1758], ["N", 0.1667, 0.8333, 0.1758], ["N", 0.0, 0.0, 0.1758], ["N", 0.1667, 0.3333, 0.1758], ["N", 0.3333, 0.6667, 0.1758], ["N", 0.3333, 0.1667, 0.1758], ["N", 0.5, 0.5, 0.1758], ["N", 0.6667, 0.8333, 0.1758], ["N", 0.5, 0.0, 0.1758], ["N", 0.6667, 0.3333, 0.1758], ["N", 0.8333, 0.6667, 0.1758], ["N", 0.8333, 0.1667, 0.1758], ["Ga", 0.0, 0.5, 0.2166], ["Ga", 0.1667, 0.8333, 0.2166], ["Ga", 0.0, 0.0, 0.2166], ["Ga", 0.1667, 0.3333, 0.2166], ["Ga", 0.3333, 0.6667, 0.2166], ["Ga", 0.3333, 0.1667, 0.2166], ["Ga", 0.5, 0.5, 0.2166], ["Ga", 0.6667, 0.8333, 0.2166], ["Ga", 0.5, 0.0, 0.2166], ["Ga", 0.6667, 0.3333, 0.2166], ["Ga", 0.8333, 0.6667, 0.2166], ["Ga", 0.8333, 0.1667, 0.2166], ["N", 0.1667, 0.6667, 0.2299], ["N", 0.3333, 1.0, 0.2299], ["N", 0.1667, 0.1667, 0.2299], ["N", 0.3333, 0.5, 0.2299], ["N", 0.5, 0.8333, 0.2299], ["N", 0.5, 0.3333, 0.2299], ["N", 0.6667, 0.6667, 0.2299], ["N", 0.8333, 1.0, 0.2299], ["N", 0.6667, 0.1667, 0.2299], ["N", 0.8333, 0.5, 0.2299], ["N", 0.0, 0.8333, 0.2299], ["N", 1.0, 0.3333, 0.2299], ["H", 0.3333, 1.0, 0.2512], ["H", 0.1667, 0.1667, 0.2512], ["H", 0.3333, 0.5, 0.2512], ["H", 0.5, 0.8333, 0.2512], ["H", 0.6667, 0.6667, 0.2512], ["H", 0.6667, 0.1667, 0.2512], ["H", 0.8333, 0.5, 0.2512], ["H", 0.0, 0.8333, 0.2512], ["H", 1.0, 0.3333, 0.2512], ["O", 0.3363, 0.6681, 0.9613], ["P", 0.2635, 0.1834, 0.8086], ["Mg", 0.2528, 0.3255, 0.7511], ["Mg", 0.4961, 0.8341, 0.6421], ["O", 0.1803, 0.5249, 0.8144], ["Mg", 0.5053, 0.6901, 0.7538], ["Mg", 0.5402, 0.3724, 0.8084], ["O", 0.4702, 0.1604, 0.6728], ["O", 0.6343, 0.3732, 0.7755], ["P", 0.0392, 0.2604, 0.6987], ["Mg", 0.4896, 0.3231, 0.6431], ["Mg", 0.6965, 0.6537, 0.858], ["O", 0.1121, 0.1064, 0.9067], ["Mg", 0.0024, 0.3329, 0.637], ["O", 0.125, 0.4045, 0.7673], ["P", 0.7208, 0.7985, 0.6882], ["Mg", 0.2801, 0.979, 0.8405], ["O", 0.1765, 0.3482, 0.6216], ["O", 0.0076, 0.2646, 0.9045], ["O", 0.0396, 0.9322, 0.7383], ["O", 0.5908, 0.722, 0.8791], ["O", 0.5141, 0.4972, 0.6232], ["O", 0.3288, 0.9256, 0.9115], ["O", 0.1633, 0.8515, 0.6256], ["O", 0.1226, 0.6752, 0.77], ["O", 0.4549, 0.3158, 0.9206], ["Mg", 0.989, 0.3294, 0.9419], ["P", 0.8309, 0.4976, 0.6356], ["O", 0.8578, 0.0178, 0.7794], ["O", 0.6571, 0.725, 0.7801], ["Mg", 0.9716, 0.9142, 0.8848], ["Mg", 0.1499, 0.1457, 0.9456], ["O", 0.8099, 0.1777, 0.7467], ["O", 0.348, 0.2088, 0.7317], ["O", 0.9997, 0.0137, 0.6243], ["O", 0.6755, 0.8347, 0.6238], ["O", 0.4926, 0.4739, 0.8689], ["Mg", 0.262, 0.6987, 0.8428], ["Mg", 0.4542, 0.9094, 0.7417], ["O", 0.7189, 0.8359, 0.9622], ["O", 0.0675, 0.6355, 0.8549], ["O", 0.3643, 0.8256, 0.6727], ["O", 0.3347, 0.1651, 0.6238], ["O", 0.0498, 0.2466, 0.6668], ["O", 0.3777, 0.7535, 0.7728], ["O", 0.9566, 0.0753, 0.8673], ["Mg", 0.0067, 0.663, 0.9433], ["O", 0.6045, 0.3202, 0.9617], ["O", 0.8594, 0.84, 0.671], ["O", 0.9543, 0.4834, 0.623], ["O", 0.318, 0.579, 0.6787], ["O", 0.6871, 0.9146, 0.6792], ["Mg", 0.92, 0.5838, 0.7759], ["O", 0.7978, 0.8285, 0.8257], ["O", 0.4425, 0.494, 0.74], ["O", 0.8736, 0.7263, 0.7867], ["O", 0.3375, 0.1928, 0.9638], ["Mg", 0.8639, 0.8614, 0.7564], ["Mg", 0.8364, 0.4115, 0.7038], ["O", 0.1613, 0.3255, 0.9592], ["O", 0.3886, 0.8994, 0.8621], ["O", 0.8443, 0.168, 0.6231], ["O", 0.9946, 0.3674, 0.7048], ["O", 0.1401, 0.0796, 0.8263], ["O", 0.154, 0.0346, 0.6732], ["O", 0.8624, 0.851, 0.9196], ["Mg", 0.6468, 0.0897, 0.9356], ["O", 0.3794, 0.5408, 0.9073], ["O", 0.9334, 0.4161, 0.7943], ["O", 0.6898, 0.3739, 0.6243], ["O", 0.1991, 0.2892, 0.8713], ["P", 0.0639, 0.1891, 0.8871], ["Mg", 0.0808, 0.5233, 0.7387], ["Mg", 0.9417, 0.057, 0.8214], ["P", 0.4254, 0.0014, 0.8872], ["O", 0.1817, 0.3077, 0.7122], ["O", 0.9885, 0.4915, 0.9596], ["Mg", 0.6716, 0.6658, 0.6377], ["P", 0.7464, 0.7137, 0.8032], ["P", 0.0256, 0.7145, 0.8745], ["O", 0.8375, 0.5031, 0.6666], ["O", 0.9839, 0.9786, 0.9634], ["O", 0.3827, 0.1506, 0.8127], ["O", 0.5014, 0.9866, 0.9619], ["Mg", 0.3429, 0.4956, 0.6422], ["O", 0.2614, 0.8242, 0.8114], ["O", 0.3384, 0.3422, 0.8163], ["O", 0.6419, 0.9327, 0.7499], ["O", 0.7214, 0.2052, 0.6846], ["O", 0.3633, 0.3502, 0.6684], ["O", 0.1144, 0.8754, 0.8684], ["O", 0.3697, 0.6618, 0.6226], ["Mg", 0.335, 0.5104, 0.9448], ["O", 0.3929, 0.1144, 0.8742], ["O", 0.6876, 0.1058, 0.7911], ["Mg", 0.7638, 0.3043, 0.7692], ["P", 0.2646, 0.7908, 0.7805], ["O", 0.3085, 0.9255, 0.7628], ["Mg", 0.2244, 0.0376, 0.7518], ["O", 0.348, 0.5878, 0.8578], ["Mg", 0.3123, 0.1866, 0.693], ["O", 0.8579, 0.7115, 0.9615], ["O", 0.4373, 0.752, 0.7167], ["Mg", 0.5316, 0.3667, 0.7424], ["O", 0.4882, 0.9858, 0.6237], ["Mg", 0.1757, 0.1851, 0.6436], ["Mg", 0.3763, 0.2785, 0.883], ["O", 0.0398, 0.2726, 0.814], ["Mg", 0.0333, 0.883, 0.6463], ["O", 0.8754, 0.6947, 0.8715], ["Mg", 0.8293, 0.0061, 0.6421], ["O", 0.5774, 0.0719, 0.8978], ["P", 0.3213, 0.706, 0.6938], ["O", 0.8846, 0.4773, 0.7415], ["O", 0.8369, 0.6363, 0.6241], ["O", 0.753, 0.803, 0.7189], ["Mg", 0.3309, 0.8356, 0.9451], ["O", 0.6092, 0.6543, 0.6774], ["O", 0.6222, 0.3282, 0.7094], ["P", 0.0658, 0.404, 0.7971], ["O", 0.5292, 0.0641, 0.7158], ["P", 0.4741, 0.3223, 0.9511], ["P", 0.5819, 0.1864, 0.6955], ["P", 0.7495, 0.0574, 0.7688], ["Mg", 0.0066, 0.9707, 0.7023], ["Mg", 0.3397, 0.991, 0.6449], ["O", 0.8196, 0.175, 0.9586], ["O", 0.2137, 0.1723, 0.7784], ["P", 0.8515, 0.8434, 0.9503], ["Mg", 0.2292, 0.4074, 0.8381], ["O", 0.0368, 0.6802, 0.9049], ["O", 0.4759, 0.4572, 0.963], ["O", 0.6668, 0.5735, 0.8195], ["O", 0.9348, 0.1079, 0.7073], ["P", 0.4525, 0.5859, 0.8792], ["Mg", 0.731, 0.0595, 0.7115], ["O", 0.1613, 0.8156, 0.9627], ["O", 0.184, 0.662, 0.7085], ["Mg", 0.396, 0.4823, 0.7]]}, "definitions": "The barrier for holes is the channel's valence edge less the insulator's, and that for electrons is the insulator's conduction edge less the channel's. By our own rule, the glass's valence edge passes over one filled level for every 20 anions, which in oxides usually puts it 0.2 to 0.7 eV under the highest, and with nitrogen can put it further. Its conduction edge passes over up to as many empty levels that are spread over fewer than ten atoms.", "run_times": ["r²SCAN and HSE06 on the channel's crystal (4 atoms): 11 s on 16 vCPUs (Intel Xeon).", "melt, quench and vibrations of the glass with PET-MAD, 6 runs (115 atoms): 2,301 to 2,423 s each on 4 vCPUs (AMD EPYC).", "r²SCAN relaxation of the glass in the DFT code, 6 runs (115 atoms): 158 to 1,501 s each on 16 vCPUs (Intel Xeon).", "levels of the glass in the DFT code, once with HSE06 and twice with dielectric-dependent PBE0, 6 runs (115 atoms): 297 to 558 s each on 16 vCPUs (Intel Xeon).", "melt and quench of the insulator on the channel with PET-MAD, 10 runs (307 atoms): 1,488 to 4,299 s each on 16 vCPUs (AMD EPYC).", "r²SCAN relaxation of the stack in the DFT code, 10 runs (397 atoms): 454 to 1,631 s each on 16 vCPUs (Intel Xeon)."]}